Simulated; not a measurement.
{"formula": "ZnAs", "space_group": "Pbca", "property": "point defect", "of": {"defect": "N on As's site"}, "method": {"name": "r²SCAN supercell at one k-point, searched from several starting structures in PBEsol, corrected for its size, and set against HSE06's band edges", "program": "VASP 6.6.1, with our DFT code for the band edges and the permittivity, and pydefect 0.10.1 for the correction"}, "notes": ["Charges from +2 to −2 were calculated, in a supercell of 64 atoms whose images lie 11.4 Å apart. There, at one mean-value k-point, away from Γ, VASP relaxed 17 defect structures with PBEsol, and then, with r²SCAN, the best at each charge that the defect held. A relaxation stops, often at its first step in the second functional, once it is predicted to gain under 4 meV more in the first or 8 meV in the second, and that gain is counted. One that runs out of steps may have up to 50 meV left. The size correction (after Kumagai and Oba) uses a static permittivity of 21 to 25 by axis.", "N₂ is taken as no richer than at 1000 K and 1 bar, and all else is at 0 K.", "An electron that might trap itself beside it wasn't sought. Only the nearest neighbours are listed, so longer bonds may be left out."], "caution": "Some of these results are doubtful; see the notes after them.", "values": {"host_band_gap_eV": 0.9, "stable_charges": [0, -2], "transition_levels": [{"charges": "0/-2", "above_valence_band_eV": 0.72, "below_conduction_band_eV": 0.18}], "formation_energy_with_fermi_level_at_valence_band_top_eV": {"0": 2.6, "-1": 3.65, "-2": 4.04}, "formation_energy_with_fermi_level_in_mid_gap_eV": 2.6, "growth_for_these_energies": {"favours_the_defect": "most", "chemical_potentials_from_elements_at_0_K_eV": {"N": -1.03, "As": -0.23}, "in_equilibrium_with": ["the phases into which the crystal would decompose, in its place", "N₂ gas at 1000 K and 1 bar", "solid Zn₃As₂ from the Materials Project", "solid ZnAs₂ from the Materials Project"]}, "capture_of_a_carrier": {"charge_before": -1, "captures": "electron", "zero_phonon_line_eV": 0.51, "relaxation_energy_eV": 0.57, "mean_phonon_energy_meV": 5, "huang_rhys_factor": 121.3, "classical_barrier_to_nonradiative_capture_eV": 0.0, "emission_peak_if_radiative_eV": null, "emission_width_at_300_K_eV": null}}, "structure": {"cell": {"a": 5.676, "b": 7.24, "c": 7.563}, "sites": [["Zn", "8c", 0.0361, 0.1149, 0.1333], ["As", "8c", 0.1367, 0.5738, 0.8991]], "relaxed_in": "r²SCAN", "starting_structure": "a measured one from the Crystallography Open Database"}, "ground_state": {"method": "r²SCAN", "program": "our DFT code", "energy_above_hull_meV_per_atom": 23, "magnetic_order": "none"}, "notes_on_the_results": {"notes": ["Aligned by the mean electrostatic potential, HSE06's valence-band top lies 0.16 eV below r²SCAN's, and its conduction-band bottom 0.13 eV above r²SCAN's, whose gap is 0.62 eV with the supercell's settings. Unless it is said below, a deep level stays put while those edges move, so its depth changes by that edge's shift.", "The level (0/−2) takes more than one electron at once (negative U), and there the charge −1 lies 0.33 eV higher.", "At a charge of 0, it has 1 As at 1.96 Å and 3 Zn at 2.05 to 2.09 Å, where As had 1 As at 2.43 Å and 4 Zn at 2.47 to 2.66 Å (of which 1 Zn is now 3.11 Å away). At a charge of −2, it has 4 Zn at 1.96 to 2.03 Å, where As had 1 As at 2.43 Å and 4 Zn at 2.47 to 2.66 Å (of which 1 Zn is now 2.86 Å away and 1 As is now 3.32 Å away), and lies 0.8 Å off the site, and one Zn atom has moved 1.3 Å towards the defect's site.", "These energies put the crystal 23 meV per atom above its competing phases of other formulas, which is within the functional's error, so it is taken as level with them, which narrows the chemical potentials' range or fixes them.", "At a charge of −1 the defect can capture an electron from the conduction-band bottom, which frees 0.51 eV. The atoms then move, by 12.2 amu^½ Å in mass-weighted distance, and give 0.57 eV to phonons, which is more than that, so it gives off no light. By the forces that set off that motion, the phonons' mean energy is 5 meV, and so the Huang–Rhys factor is 121. The two states' parabolas cross 0.00 eV up, which is the classical barrier to capture without light. Any error in HSE06's gap passes into these energies. This capture is at the level (−1/−2), 0.39 eV above the valence-band top and 0.51 eV below the conduction-band bottom. That isn't among the levels above, since the state at a charge of −1 misses being stable by 0.33 eV where it comes nearest. In that state, with one unpaired electron and 36% of the atoms' spin on four Zn, one N and two As, it has 1 As at 1.97 Å and 3 Zn at 2.04 to 2.08 Å, where As had 1 As at 2.43 Å and 4 Zn at 2.47 to 2.66 Å (of which 1 Zn is now 3.00 Å away), and lies 0.3 Å off the site. Stiff modes rule the phonons' mean energy, so the Huang–Rhys factor is a lower bound. In our tests in GaN, this method's emission peaks were 0.15 to 0.9 eV too low.", "That near the conduction-band bottom, and at so high a charge, (0/−2) may not lie in the gap at all, given the error of the correction for the cell's size.", "The remaining notes are on the crystal's structure and ground state.", "At its size, the gap in r²SCAN is typically 20 to 40% too narrow, by our tests, and can be under half the real one."], "on_the_method": {"known_error": "This sort of defect wasn't checked systematically, but donors' levels deeper than 0.1 eV were 0.4 eV from measured ones on average, and anion vacancies' 0.6 eV; formation energies were 0.5 eV off for Schottky and Frenkel pairs, nearly all in halides, and a like calculation of neutral oxygen vacancies was 0.8 eV off."}}, "run_times": {"this_property": ["Our DFT code, r²SCAN single point (16 atoms, 36 k-points): 6 s on 4 vCPUs (Intel Xeon 6975P-C).", "Our DFT code, HSE06 single point with band energies (16 atoms, 54 k-points, bands at 7 k-points): 4.7 min on 16 vCPUs (AMD EPYC).", "Our DFT code, r²SCAN single point with band energies (16 atoms, 64 k-points, bands at 4 k-points): 10 s on 4 vCPUs (Intel Xeon 6975P-C).", "Our DFT code, r²SCAN DFPT Γ-point phonons, permittivity and Born charges with their ground state (16 atoms, 72 k-points, 336-point k-mesh for the density and further k-points of its own for the field's response): 9 s on one H100 GPU.", "pydefect, finite-size charge corrections, 17 runs: 2 to 3 s each on 4 vCPUs (AMD EPYC), summing to 44 s.", "Its runs, timed or not, include those on the perfect crystal, and any on an element, but not those behind its hull of competing phases."]}}